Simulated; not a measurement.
{"film": "amorphous ZnSnO₃", "guest": "Ru", "method": "Plane-wave PAW DFT in our DFT code, at Γ, in fixed periodic cells with one added atom of the guest. Many starts were proposed by a learned potential, and r²SCAN found every structure here, with a cutoff of 330 eV, coarse grids and a held total spin. Energies are single points at those structures, with a free spin and the program's search for lower electronic states, in r²SCAN, r²SCAN+rVV10 and PBEsol at 570 eV, and in HSE06 and DD-PBE0 at 510 eV. (The cutoffs are smooth, and the program's warnings quote their upper ends, 10% higher.) Another method may prefer another site, spin or path than r²SCAN's. DD-PBE0 is PBE0 with 1/ε∞ of exact exchange, here 0.24. A full shell with a wide gap was tested for a magnetic state only in r²SCAN. There is no spin–orbit coupling, and no thermal or zero-point term. A cell's highest filled and lowest empty Kohn–Sham levels are given where they lie at the guest, shifted for its images, which can put them outside the gap.", "cells": "The film is modelled by 6 periodic cells, with no surface, which were chosen from 8 for a low energy and a wide gap. First the learned potential PET-MAD-S 1.6 quenched them from the melt at a median rate of about 60 K/ps, with springs to keep hot anions from pairing. r²SCAN, in an earlier build of our DFT code, then aged each by keeping whichever of over 100 local disturbances lowered it, and r²SCAN+rVV10 relaxed it to zero stress. This record uses 2 of them.", "check_against_measurements": "We found no measured energy of solution or charge level to check these against. Ten ions' bonds in silica, two silicate glasses and As₂Se₃ were a mean of 3.7% from those in X-ray absorption, and mostly too long, which missed our mark of 3%. The measured ions have compensating charges nearby, which these lack, and six are in a glass of another composition.", "known_errors": "Cells scatter by a median 0.14 eV, and in 10 trials another seed's first search moved the stablest energy by a mean of 0.15 eV (each about 6% of a typical one), and at worst by 0.65 eV. In cells four times as large, 9 energies at charge +1 moved by a mean of 0.02 eV (about 1%), 16 at +2 by 0.10 eV (2%), and 10 at higher charges by 0.25 eV (5%), and at worst by 0.53 eV. About a tenth of charged sites have a potential that is centred away from the guest, and can be further off. VASP's r²SCAN, at the same structures, differed from 21 energies of solution by a mean of 0.04 eV (1.5%). A search twice as hard found a site over 0.1 eV lower for 16 of 81 charges, and ended that much higher for 3. Real films have rarer and deeper sites, and other defects, than a few small cells do, and their density may differ.", "film_alone": {"atoms_in_a_cell": {"O": 63, "Sn": 21, "Zn": 21}, "density_g_per_cm3": 6.42, "r²SCAN_permittivity_at_Γ_as_a_median_of_three_cells": {"static": 15.03, "optical": 4.12}, "gap_at_Γ_eV": {"r²SCAN": 1.27, "r²SCAN+rVV10": 1.23, "PBEsol": 0.72, "HSE06": 2.41, "DD-PBE0": 3.04}}, "definitions": "An energy of solution is that of moving one atom from its own crystal (hcp Ru, relaxed in each semilocal method on a dense mesh), or from the vacuum, to the lowest site found in a cell. Any electrons go to or from the middle of that method's gap. A real contact sets another Fermi level, and each eV higher adds the charge × 1 eV, so a negative energy needn't mean that the metal dissolves. A charge is the whole cell's, and needn't be the guest's oxidation state. Its images are corrected by Kumagai and Oba's scheme. Charges from −1 to +4 were tried. A learned potential relaxed over 100 starts in a cell, in its voids and its bonds, and at each charge r²SCAN relaxed the lowest few and some others. The guest replaces no atom, so a slow reaction with the film could end lower. A charge has values only if r²SCAN leaves no loose electron, hole or spin in the film in at least half of the cells, though the film's own bonds may take up or give a pair of electrons. A level under 0 or over the gap lies in a band. Two of the film's atoms count as bonded up to 0.33 Å over their covalent radii's sum, unless both are Si, Ge, B or P and they share two or more N, O or C neighbours. A bond is listed as broken or made only if their distance also changes by over 0.5 Å, and a metal's contacts with metals, Si or Ge aren't listed.", "references'_moments_μB": {"the_free_atom": 4.0}, "methods_agree_on": {"the_sign_from_its_crystal": true, "the_sign_from_the_free_atom": true}, "doubts": ["Some of these results are doubtful; see the notes after them."], "notes_on_the_results": {"doubts": ["The search found the cell lower at mid-gap at charge +3, which has no value.", "At charge +4 in cell 2, in r²SCAN, r²SCAN+rVV10, PBEsol, HSE06 and DD-PBE0, an electron lies in the film, away from the guest.", "At charge +4 in cell 2, the state in PBEsol, HSE06 and DD-PBE0 has a moment of about 2 μB, but the structure was found with 4.", "At charge +4 in cell 2, the program questions the state or energy in HSE06 and DD-PBE0 (gap_may_close).", "At charge +4, the cells' sites rank quite differently in HSE06 and DD-PBE0 than in r²SCAN, so the mean there is probably too high, and its levels unsure."]}, "run_times": ["the guest's starting places, by geometry alone, 2 runs: 10 s each on 4 vCPUs (Intel Xeon).", "relaxations with a learned potential, and not DFT, 24 runs (106 atoms): 4 to 18 s each on one shared H100.", "relaxations at each charge, in r²SCAN at the searches' cutoff, in our DFT code, 2 runs (106 atoms): 214 to 234 s each on one H100.", "single points in r²SCAN, then r²SCAN+rVV10, then PBEsol, with the search for lower states, in our DFT code, 4 runs (105 to 106 atoms): 123 to 437 s each on 8 vCPUs (AMD EPYC, AMD EPYC 9755).", "single points in HSE06, then DD-PBE0, with the search for lower states, in our DFT code, 2 runs (105 atoms): 32 to 37 s each on one H200.", "single points in HSE06, then DD-PBE0, with the search for lower states, in our DFT code, 2 runs (106 atoms): 46 to 60 s each on one H100.", "relaxations of the film with the guest taken out, in r²SCAN at the searches' cutoff, in our DFT code, 2 runs (105 atoms): 147 to 180 s each on 4 vCPUs (AMD EPYC 9755).", "relaxations at each charge, in r²SCAN at the searches' cutoff, in our DFT code (106 atoms): 457 s on 4 vCPUs (AMD EPYC 9755).", "single points in r²SCAN, with the search for lower states, in our DFT code (105 atoms): 51 s on 8 vCPUs (AMD EPYC 9755).", "the free atom in r²SCAN, in our DFT code (1 atoms): 29 s on 8 vCPUs (AMD EPYC).", "the free atom in r²SCAN+rVV10, in our DFT code (1 atoms): 34 s on 8 vCPUs (AMD EPYC).", "the free atom in PBEsol, in our DFT code (1 atoms): 9 s on 8 vCPUs (AMD EPYC).", "the free atom in HSE06, in our DFT code (1 atoms): 70 s on 8 vCPUs (AMD EPYC).", "the free atom in DD-PBE0, in our DFT code (1 atoms): 63 s on 8 vCPUs (AMD EPYC).", "the guest's own crystal, relaxed in r²SCAN, in our DFT code (2 atoms): 16 s on 8 vCPUs (AMD EPYC).", "the guest's own crystal, relaxed in r²SCAN+rVV10, in our DFT code (2 atoms): 17 s on 8 vCPUs (AMD EPYC).", "the guest's own crystal, relaxed in PBEsol, in our DFT code (2 atoms): 9 s on 8 vCPUs (AMD EPYC)."]}